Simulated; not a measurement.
{"formula": "SrInGa3", "space_group": "Cmcm", "property": "Bader charges", "method": {"name": "r²SCAN, with Bader's analysis of the density", "program": "our DFT code", "known_error": "In our tests on over 100 crystals, our DFT code's and VASP's mean charges of an element differed by 0.01 e in the median, and by about 0.3 e at most, in perchlorates, where our DFT code's match a calculation with all the electrons."}, "notes": ["Sites are numbered by element in the order of the structure's list, and are given only where an element's atoms differ by 0.05 e or more.", "A Bader charge is not an oxidation state: in a salt it's usually smaller, and in an alloy it also counts how the atoms share the space.", "Our own script averages the atoms' charges, and gives any maximum of the density on a bond between two like atoms of a non-metal or metalloid to those atoms.", "Electrons between the atoms, as in an electride, count as an atom's unless the density has a maximum there."], "values": {"mean_charges_e": {"Sr": 1.36, "In": 0.11, "Ga": -0.49}, "charges_of_unlike_sites_e": {"Ga1": -0.5, "Ga2": -0.67, "Ga3": -0.29}, "mean_basin_volumes_Å3": {"Sr": 19.9, "In": 26.3, "Ga": 24.1}}, "structure": {"cell": {"a": 4.591, "b": 23.852, "c": 4.333}, "sites": [["Sr", "4c", 0, 0.0783, 0.25], ["In", "4c", 0, 0.799, 0.25], ["Ga", "4c", 0, 0.3702, 0.25], ["Ga", "4c", 0, 0.4754, 0.25], ["Ga", "4c", 0, 0.6875, 0.25]], "relaxed_in": "r²SCAN", "starting_structure": "a calculated one from the Alexandria database"}, "ground_state": {"method": "r²SCAN", "program": "our DFT code", "energy_above_hull_meV_per_atom": 52, "magnetic_order": "none"}, "run_times": {"this_property": ["Our DFT code, r²SCAN single point with Bader charges (10 atoms, 480 k-points): 20 s on 16 vCPUs (Intel Xeon)."]}}